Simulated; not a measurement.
{"formula": "Ni4Al3Ge", "space_group": "R3", "property": "surface energy and work function", "of": {"face": "(0 1 -1 2)", "terminations": ["Al, with NiAl at 0.62 Å beneath it as cut", "Ge, with NiAl at 0.60 Å beneath it as cut"]}, "method": {"name": "r²SCAN on a slab", "program": "dft", "known_error": "In our r²SCAN tests, work functions were 0.2 eV too low on average and up to 0.7 (37 faces of 16 crystals), and five elements' mean surface energies within 21% of measurement; compounds' are untested."}, "notes": ["The slab has no spin, so any moment that Ni would take up at the face is left out.", "The surface stress is rough: in our test on one face of a metal, it went from 0.8 to 1.9 N/m with the mesh and the thickness.", "The cut breaks 23.4 Ni–Al (2.41 to 2.52 Å), 13.4 Al–Al (2.80 to 2.83 Å), 13.4 Al–Ge (2.84 to 2.87 Å), 13.4 Ni–Ni (2.80 to 2.86 Å) and 10.0 Ni–Ge (2.35 to 2.52 Å) bonds per nm², for the two new faces together.", "The slab's two sides differ, so its energy and stress are their means, and any pair of numbers is in the order of the terminations.", "The slab is bare and stoichiometric. A learned potential (PET-OMat) chose its cut and starting positions, from which r²SCAN relaxed it, with its middle held. A reconstruction may have been missed, and no other thickness was tried."], "structure": {"cell": {"a": 6.516, "c": 7.869}, "sites": [["Ni", "3a", 0, 0, 0], ["Ni", "9b", 0.0299, 0.2629, 0.4772], ["Al", "9b", 0.1086, 0.7078, 0.9073], ["Ge", "3a", 0, 0, 0.7018]], "relaxed_in": "r²SCAN", "starting_structure": "a calculated one, made by putting other elements into a structure from the Materials Project or the Crystallography Open Database and relaxing it with the learned potential PET-OMat", "slab": {"atoms": 32, "thickness_A": 12.9, "surface_cell": {"a": 4.59, "b": 6.52, "gamma": 90.0}}}, "values": {"mean_surface_energy_J_per_m2": 1.94, "work_function_eV": [4.63, 4.93], "mean_tensile_surface_stress_averaged_over_directions_N_per_m": 2.8, "outer_atoms_move_out_from_slab_middle_A": [{"Al": -0.06}, {"Ge": -0.05}]}, "ground_state": {"method": "r²SCAN", "program": "dft", "energy_above_hull_meV_per_atom": 29, "magnetic_order": "none"}, "run_times": {"this_property": ["The learned potential PET-OMat, first guess at the structure, which DFT may not use (8 atoms): 9 s on 4 vCPUs (AMD EPYC).", "The learned potential PET-OMat, screening and relaxations of candidate slabs, 3 runs (at most 112 atoms): from 55 s (1 face) to 2.3 min (13 faces) on 16 vCPUs (Intel Xeon), summing to 4.3 min.", "r²SCAN relaxation in a fixed cell, 4 runs (cell with vacuum): from 50 s (24 atoms, 64 k-points, 4 steps) to 3.4 min (64 atoms, 24 k-points, 6 steps) on 16 vCPUs (Intel Xeon), summing to 7.6 min.", "r²SCAN single point, 8 runs: from 20 s (8 atoms, 2,160 k-points) to 5.6 min (64 atoms, 60 k-points, cell with vacuum) on 16 vCPUs, summing to 16 min.", "Together these used 7.5 vCPU-hours.", "These runs were for 4 cuts of its faces together."]}}